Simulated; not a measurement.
{"formula": "SrCa5O6", "space_group": "C2/m", "property": "self-trapping of a carrier as a small polaron", "of": {"carrier": "electron"}, "method": {"name": "r²SCAN supercell at one k-point, searched from several distortions in PBEsol, with the carrier's self-interaction avoided by taking its energy from an orbital of the distorted, neutral cell and its forces from a run with a twentieth of it", "program": "VASP 6.6.1, with our DFT code for the permittivities", "known_error": "In 34 cases in oxides and halides, of which only three were free holes, it agreed with measurement on whether a carrier traps itself."}, "notes": ["A starting distortion around a single atom was calculated for Ca, and for no other element.", "Only a few of the crystal's bonds and sites were distorted, so a trap elsewhere isn't ruled out.", "The remaining notes are on the crystal's structure and ground state.", "The gap in r²SCAN is typically 20 to 30% too narrow, by our tests."], "values": {"trapping_energy_eV": 0.0}, "structure": {"cell": {"a": 5.954, "b": 10.314, "c": 5.949, "beta": 109.48}, "sites": [["Sr", "2a", 0, 0, 0], ["Ca", "2d", 0, 0.5, 0.5], ["Ca", "4g", 0, 0.3334, 0], ["Ca", "4h", 0, 0.1683, 0.5], ["O", "4i", 0.2582, 0, 0.7435], ["O", "8j", 0.2433, 0.3281, 0.7462]], "relaxed_in": "r²SCAN", "starting_structure": "a calculated one from the Alexandria database"}, "ground_state": {"method": "r²SCAN", "program": "our DFT code", "energy_above_hull_meV_per_atom": 19, "magnetic_order": "none"}, "notes_on_the_results": {"notes": ["The supercell has 60 atoms, and its images lie 9.7 Å apart. In that cell, at one mean-value k-point, away from Γ, VASP relaxed four starting distortions with PBEsol, in which none bound the electron, and then the likeliest of them with r²SCAN. In r²SCAN, at that k-point, the undistorted cell's lowest empty orbital is 78% on Ca, 16% on Sr and 6% on O, counting only what lies within spheres about the atoms, which would miss much of it if it is s-like.", "No self-trapped electron was found. From the likeliest starting structure it spread too far to count as localised in both functionals, even when the forces that it exerts on the atoms were artificially increased. So the trapping energy is given as 0. A large polaron, wider than the cell, isn't ruled out."]}, "run_times": {"this_property": ["Our DFT code, r²SCAN single point (12 atoms, 60 k-points): 9 s on 4 vCPUs (AMD EPYC).", "Our DFT code, r²SCAN DFPT Γ-point phonons, permittivity and Born charges with their ground state (12 atoms, 60 k-points, further k-points of its own for the field's response): 26 s on 16 vCPUs (AMD EPYC).", "pydefect, finite-size charge corrections: 4 s on 4 vCPUs (AMD EPYC)."]}}